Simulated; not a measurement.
{"formula": "ZrCo6Sn6", "space_group": "P6/mmm", "property": "electric field gradients and quadrupole couplings", "method": {"name": "r²SCAN", "program": "dft", "known_error": "In our tests on 74 crystals, none a known magnet or with a U, 83 quadrupole couplings lay typically 10% from the measured ones, but small ones can be far off, and in four salts with nearly degenerate d orbitals Fe's Mössbauer splittings were mostly 1.6 to 3 times too large."}, "notes": ["The gradients are for atoms at rest. Vzz is the tensor's principal value of largest size. A coupling is the size of eQVzz/h, for the isotope's tabulated quadrupole moment Q (Stone, IAEA, INDC(NDS)-0833, 2021). A site's number counts its element's sites in the structure's order.", "Spin–orbit coupling is left out, which can move the gradients at and beside Sn. In our tests it moved some heavy elements' by next to nothing, and Bi's in Bi₂Se₃ by over half.", "The gradients are those of the magnetic state, whose order, uneven filling of the orbitals or slight distortion can give a site a gradient or an asymmetry that the structure's symmetry forbids. Where it makes a site's atoms differ, the largest is given. An NQR line leaves out the hyperfine field of that order, which would split it.", "The remaining notes are on the crystal's structure and ground state.", "r²SCAN puts the magnetic metals Cr, Fe and Co too low in energy beside many of their compounds, so one that has been made can seem unstable, most of all where that element is among its competing phases. r²SCAN puts grey tin, the reference for Sn, about 0.1 eV per atom too far below white tin, the metal (against the real difference in Mehl et al., arXiv:2010.07168). So a metal's formation energy can be about 0.1 eV too high for each Sn atom, as our fit to measured intermetallics also finds, with a wide scatter. That changes its energy above the hull only where elemental Sn is a competing phase.", "r²SCAN can give a metal moments that are too large, or that the real one lacks, and can choose the wrong order."], "caution": "Some of these results are doubtful; see the notes after them.", "values": {"sites": {"Zr": {"Vzz_1e21_V_per_m2": -0.28, "asymmetry": 0.0, "isotope": "91Zr", "quadrupole_coupling_size_MHz": 1.17, "highest_NQR_line_MHz": 0.352}, "Co": {"Vzz_1e21_V_per_m2": 5.89, "asymmetry": 0.63, "Vzz_axis": "at right angles to c", "isotope": "59Co", "quadrupole_coupling_size_MHz": 59.8, "highest_NQR_line_MHz": 12.3}, "Sn1": {"Vzz_1e21_V_per_m2": -10.6, "asymmetry": 0.0}, "Sn2": {"Vzz_1e21_V_per_m2": -19.5, "asymmetry": 0.0}, "Sn3": {"Vzz_1e21_V_per_m2": -7.38, "asymmetry": 0.0}}}, "structure": {"cell": {"a": 5.336, "c": 8.6}, "sites": [["Zr", "1a", 0, 0, 0], ["Co", "6i", 0.5, 0, 0.2482], ["Sn", "2c", "1/3", "2/3", 0], ["Sn", "2d", "1/3", "2/3", 0.5], ["Sn", "2e", 0, 0, 0.3326]], "relaxed_in": "r²SCAN", "starting_structure": "a guess, made by putting other elements into another crystal's structure, and relaxing or resizing it with learned potentials"}, "ground_state": {"method": "r²SCAN", "program": "dft", "energy_above_hull_meV_per_atom": 125, "magnetic_order": "antiferromagnetic"}, "notes_on_the_results": {"notes": ["By Löwdin's projections, Co's d orbitals hold 7.92 electrons, and dxy + dx²−y² − (dxz + dyz)/2 − dz² is +0.19, with z along the axis of Vzz. These counts move charge from anions to cations, so they compare only between sites with like neighbours, and to about 0.03 electron. A positive imbalance makes Vzz more positive, but uneven p orbitals, which aren't counted, often outweigh it.", "At Zr, Sn1, Sn2 and Sn3, a coarser mesh of k-points may change the gradient by up to a quarter, or by 0.04 × 10²¹ V/m² where it is small."]}, "run_times": {"this_property": ["r²SCAN single point with electric field gradients, 2 runs (26 atoms, spin-polarised): 87 s (192 k-points) and 89 s (300 k-points) on 16 vCPUs (Intel Xeon).", "r²SCAN single point (26 atoms, 243 k-points, spin-polarised): 95 s on 16 vCPUs (Intel Xeon).", "Together these used 72 vCPU-minutes."]}}